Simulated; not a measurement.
{"fragment": "Co(CH3N(CH2)CH2CH2N(CH3)CH3)", "formula": "CoC6H15N2", "covered_by": "AlCl*, 4 in the cell, or 4.4 a nm²", "face": "CoAl(110)", "about": "Part of a network of reactions for the thermal atomic layer deposition of CoAl on itself. The slab was cut from the crystal at rev-vdW-DF2's lattice (a = 2.839 Å), and is 6.2 Å thick, with its lowest 50% of atoms held and Al and Co outermost. It's the face that NiAl and RhAl have lowest in rev-vdW-DF2, and its surface energy is 5% above that of CoAl's own lowest, (210), at the middle of the film's range of chemical potentials. In rev-vdW-DF2's tests of this slab with Cl, CO and an adatom, a finer k-mesh than the energies' moved an energy of adsorption by up to 0.02 eV (0.8%), a wider cell (where the site was the same) by 0.006 eV (0.3%), and more held layers by 0.04 eV (1.9%), where the percentages are of those energies' mean size. The clean slab has no moment in rev-vdW-DF2, but r²SCAN+rVV10 has a magnetic state that is 41 meV an atom lower, which isn't used.", "method": "Plane-wave PAW DFT in our DFT code. rev-vdW-DF2 made the structures and vibrations, from starts that learned potentials proposed, and r²SCAN+rVV10, optB88-vdW and RPBE are single points on those structures. optB88-vdW is close kin to rev-vdW-DF2, so their agreement shows little. RPBE has no dispersion, so it binds large fragments too weakly, to the slab and to each other. A star marks what is adsorbed. Energies are electronic, with no zero-point energy unless they say so. PET-MAD ran with D3 dispersion. The slab is Al32Co32, with its lowest 32 atoms held, in a cell of 0.91 nm² by 25 Å, with a dipole correction. Its k-mesh is 2×2 shifted for structures and 3×3 shifted for energies, which are extrapolated from a Gaussian smearing of 0.2 eV. Each energy had a search for lower electronic states. rev-vdW-DF2's also tested for a magnet, and the other methods have spin only where it found one. In a bond or a structure the slab's atoms are marked (s) and the layer's (l), and z is from the slab's highest atom under the layer alone. Atoms count as bonded within 1.22 times the sum of their covalent radii plus 0.1 Å, and hollows of different stacking aren't told apart. Wavenumbers are with the slab held still, so by the reduced mass the stretch of a bond to one of its atoms is too low, by up to about half where that atom is much the lighter. The layer is held still too, so the stretch of a heavy atom's bond to one of its light atoms can be several times too low. The layer's copies are spectators, and whatever the equation names is added to them. Every structure has that same count, which stay whole on the slab but are arranged anew, and its energy is taken against the layer alone, as its own search arranged it, which needn't be the lowest way. What is added can squeeze the spectators into the rest of a small cell, which can cost more than on a wide face at this coverage. Only a metal atom that is added, bare or in a complex, may bond to spectators, and not if one of its ligands is their like. Any other bond to one counts as another species, and so as another step. Whether such a layer would form, or last at a process's temperature, isn't tested here.", "the_layer_alone_in_rev-vdW-DF2": {"copies_by_their_bonds": {"Al to 2 Al and 2 Co": 4}}, "known_errors": ["Against 9 binding energies of H, O and small molecules on Ru, Rh and Ir, derived from measurements, the mean absolute error was 0.33 eV (29% of the mean size) in rev-vdW-DF2, 0.49 (43%) in r²SCAN+rVV10, 0.33 (29%) in optB88-vdW and 0.29 (25%) in RPBE. In rev-vdW-DF2, all of them were too strong. RPBE's error is mostly that of NH₃ and two alkanes, which it binds too weakly or not at all. In rev-vdW-DF2, 7 differences between them of over 0.2 eV (0.61 on average) were 25% off, and 100% had the right sign. So rev-vdW-DF2 missed our pass mark (0.2 eV and 25%, with differences under 50% off and 85% right in sign). Trends between faces are barely tested. No measured case had a halogen, a precursor or a large ligand, or was on Mo or a compound.", "In all 26 whole reactions that were checked against tabulated enthalpies (of metal halides, carbonyls and RuO₄), all four methods put the way from the gaseous precursor to the film too far uphill, by a mean 1.6 to 1.9 eV a molecule (47% to 57% of the mean size). Their spread doesn't show this error, and how it's shared among the steps is unknown.", "That check is of clean faces. Among spectators only two values were checked, water's binding among O on Ru and CO's barrier to burning among O on Rh (with 0.44 of a layer, against the measured 0.5), and the mean absolute error was 0.18 eV (20% of the mean size) in rev-vdW-DF2, 0.33 (37%) in r²SCAN+rVV10, 0.18 (21%) in optB88-vdW and 0.27 (30%) in RPBE. These are too few for a pass.", "A lower arrangement may exist. A fragment that is no step's reactant has seldom had such a start.", "Of 161 random states and tops on covered faces, a search twice as long from another seed found one lower by over 0.1 eV for 29 (18%), by 1.12 eV at most, and only a higher one for 25. It found one for 1 of the 2 that had none.", "In 14 random cases with no spin in the narrower cells, VASP's r²SCAN+rVV10 gave the saddles' heights over their two ends within 0.008 eV of this program's on average (1.0% of their mean size), and 0.04 eV at worst."], "search": "The learned potential PET-MAD relaxed 72 starts, and then 32 changes to the lowest. One more had DFT's state on the clean face, held while the spectators settled. Some were set aside, as it bonded to a spectator (8 starts); a spectator broke up (2 starts). Another learned potential relaxed the lowest again. DFT relaxed 6 of the proposed structures.", "reaction": "Co(solid) + 6 CH4(g) + 2 NH3(g) → Co(CH3N(CH2)CH2CH2N(CH3)CH3)* + 7.5 H2(g)", "its_energy_eV": {"covered": {"rev-vdW-DF2": 5.18, "r²SCAN+rVV10": 5.98, "optB88-vdW": 4.93, "RPBE": 8.75, "range": "3.82 eV, 62% of their mean size (1.05 eV without RPBE)", "signs": "agree"}, "clean": {"rev-vdW-DF2": 5.22, "optB88-vdW": 5.14, "RPBE": 7.94}}, "rise_from_the_clean_face_eV": {"rev-vdW-DF2": -0.04, "optB88-vdW": -0.21, "RPBE": 0.81, "range": "1.02 eV, 289% of their mean size (0.17 eV without RPBE)", "signs": "differ, but only by RPBE's"}, "in_rev-vdW-DF2": {"bonded": "Co to 2 Al and 2 Co", "bonded_on_the_clean_face": "Co to 2 Al and 2 Co; C to 1 Al and 2 Co; H to 1 Co", "bonds_to_the_slab_Å": {"Co1–Co(s)": [2.39, 2.41], "Co1–Al(s)": [2.69, 2.7]}, "own_bonds_Å": {"Co1–C2": 1.93, "Co1–N5": 2.06, "C2–N5": 1.4, "N5–C6": 1.47, "N5–C10": 1.48, "C10–C13": 1.51, "Co1–N16": 2.21, "C13–N16": 1.48, "N16–C17": 1.48, "N16–C21": 1.48}, "bader_charge_e": 0.32, "bader_charges_e": {"Co1": 0.24, "C2": 0.22, "N5": -1.03, "C6": 0.29, "C10": 0.31, "C13": 0.3, "N16": -0.95, "C17": 0.29, "C21": 0.29}, "work_function_eV": {"the_layer_alone": 5.86, "with_it": 4.14}, "moment_of_the_cell_μB": 1.31, "wavenumbers_cm-1": "64 74 91 108 115 121 158 167 185 209 235 265 276 316 323 362 385 397 440 450 483 511 605 666 778 789 929 946 968 981 1008 1040 1052 1072 1077 1105 1137 1154 1215 1230 1251 1255 1285 1342 1372 1376 1388 1404 1415 1419 1426 1434 1436 1438 1447 1464 1474 2893 2909 2913 2924 2938 2971 2973 2984 2989 3002 3008 3040 3058 3068 3069", "to_the_nearest_spectators_Å": ["H9–Cl(l) 2.50", "H18–Cl(l) 2.63", "H20–Al(l) 2.92"], "structure_Å": "Co1 0.00 0.00 1.78; C2 -1.52 -0.61 2.81; H3 -2.01 0.19 3.37; H4 -2.21 -1.33 2.36; N5 -0.40 -1.21 3.40; C6 -0.33 -2.68 3.39; H7 -0.77 -3.04 2.45; H8 -0.91 -3.08 4.23; H9 0.71 -3.01 3.47; C10 0.07 -0.66 4.69; H11 -0.58 -1.04 5.50; H12 1.08 -1.06 4.87; C13 0.05 0.85 4.65; H14 -0.98 1.23 4.69; H15 0.58 1.26 5.53; N16 0.68 1.33 3.41; C17 0.41 2.78 3.31; H18 -0.66 2.95 3.19; H19 0.77 3.30 4.21; H20 0.95 3.18 2.44; C21 2.14 1.13 3.51; H22 2.38 0.06 3.55; H23 2.55 1.63 4.41; H24 2.61 1.58 2.62; Al(s) -1.58 1.16 -0.06; Al(s) 1.62 -1.13 -0.06; Co(s) 0.80 1.14 -0.19; Co(s) -0.76 -1.11 -0.19; Cl(l) 3.19 -2.97 3.79; Cl(l) -3.22 3.04 3.78; Al(l) 3.31 4.69 1.62"}, "notes": ["The solid metal has r²SCAN+rVV10's own change with spin, which is larger than rev-vdW-DF2's. So no energy against it is given in that method where the surface takes rev-vdW-DF2's."], "doubts": ["Some of these results are doubtful; see the notes after them."], "notes_on_the_results": {"doubts": ["Co(CH3N(CH2)CH2CH2N(CH3)CH3)* has a moment, but r²SCAN+rVV10 would make the whole slab a magnet. So that method ran without spin, and its energy includes rev-vdW-DF2's change with spin, of -0.03 eV.", "Co(CH3N(CH2)CH2CH2N(CH3)CH3)* on the clean face has a moment, but r²SCAN+rVV10 would make the whole slab a magnet. So that method ran without spin, and its energy includes rev-vdW-DF2's change with spin, of -0.53 eV."]}, "run_times": ["a search for a fragment's layers with the learned potential PET-MAD (84 atoms): 1,362 s on 16 vCPUs (AMD EPYC).", "anneals by molecular dynamics, and relaxations with a learned potential, and not DFT (72 atoms): 92 s on one shared H100.", "relaxations with a learned potential, and not DFT, 2 runs (72 to 96 atoms): 1 s each on one shared H100.", "rev-vdW-DF2 relaxation of a slab in our DFT code, 11 runs (72 to 96 atoms): 36 to 1,041 s each on 16 vCPUs (AMD EPYC, Intel Xeon).", "rev-vdW-DF2 single point on a slab in our DFT code, with a search for lower electronic states, 5 runs (72 to 96 atoms): 31 to 745 s each on 16 vCPUs (AMD EPYC, Intel Xeon).", "a search for a fragment's poses with the learned potential PET-MAD (88 atoms): 568 s on 16 vCPUs (AMD EPYC).", "a search for a fragment's poses among spectators with the learned potential PET-MAD (96 atoms): 628 s on 16 vCPUs (Intel Xeon).", "a search for spectators' places around a held fragment with the learned potential PET-MAD (96 atoms): 217 s on 16 vCPUs (AMD EPYC).", "r²SCAN+rVV10 single point on a slab in our DFT code, with a search for lower electronic states, 2 runs (72 to 96 atoms): 191 to 316 s each on 16 vCPUs (Intel Xeon).", "optB88-vdW single point on a slab in our DFT code, with a search for lower electronic states, 2 runs (72 to 96 atoms): 46 to 1,193 s each on 16 vCPUs (AMD EPYC, Intel Xeon).", "RPBE single point on a slab in our DFT code, with a search for lower electronic states, 2 runs (72 to 96 atoms): 27 to 1,598 s each on 16 vCPUs (AMD EPYC, Intel Xeon).", "rev-vdW-DF2 force constants of an adsorbate by finite differences in our DFT code, 4 runs (96 atoms): 1,032 to 2,114 s each on 16 vCPUs (Intel Xeon)."]}